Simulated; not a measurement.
{"material": "amorphous Ge₂₃As₁₈Sb₁₈Se₄₁", "nominal_atomic_percent": {"As": 18.0, "Ge": 23.0, "Sb": 18.0, "Se": 41.0}, "how_its_cells_were_made": "A learned potential (a NEP) cooled 6 melts of about 100 atoms (starting temperature 1200 K) at 0.7 K/ps, under 0.3 GPa, and another, PET-MAD, annealed them. VASP, in r²SCAN+rVV10 without spin, then relaxed each glass's atoms and volume at 0 K. The melts were cooled under a load, which was chosen to bring six trial glasses near their measured densities. So fast a quench leaves more disorder than a real glass has, and the composition may really crystallise or unmix.", "cells": 6, "density": {"method": "The volume that VASP's r²SCAN+rVV10 gave after the learned potential's quench.", "known_error": "It was about 4% under the measured density in 32 chalcogenide glasses and films.", "g_per_cm3": 4.91}, "thermal_conductivity": {"method": "Calculated by the harmonic theory of Allen and Feldman, in r²SCAN+rVV10 without spin, by our plane-wave PAW DFT code. That relaxed each cell's atoms again at its volume, to 0.003 eV/Å, and found its force constants by perturbation theory, at 300 eV and Γ. They were interpolated to 4×4×4 wavevectors, with the long-ranged forces of the Born charges. A mode's diffusivity sums its couplings to the others by the heat flux, and we gave that sum's delta function a Gaussian's standard deviation of 0.39 to 0.41 meV, which is four spacings of the lower half of the modes. The modes have Bose–Einstein statistics, and the structure is frozen at every temperature. Anharmonicity, the long free paths of sound waves, any electrons' heat and a film's interfaces are left out.", "known_error": "It usually reads low, and it failed its check on changes. For about 35 chalcogenide glasses and films at room temperature, it gave a median of about 0.75 of the measured value, and 0.6 to 1.15 for eight in ten. Most bulk selenides read about 0.7, as did Ge₂Sb₂Te₅, the best-measured film, while one laboratory's films and two Te-rich glasses mostly read high. It followed the changes among bulk Ge–Ga–Se glasses, but among like tellurides it did worse than assuming none. Other temperatures are unchecked, and many such glasses soften or crystallise below 600 K.", "numerical_tests": "In tests on about ten chalcogenide cells, another k-point moved the value at 300 K by up to 4%, and the recommended 500 eV by about 1% at most. Leaving out the Born charges' forces lowered it by 2 to 6%. VASP's force constants, with our own sum, gave 7% more in one cell. Twice the atoms moved GeSe₂'s by −1 ± 3%.", "at_300_k_w_per_m_k": 0.155, "its_standard_error_over_the_cells": 0.003, "by_cell_at_300_k_w_per_m_k": {"1": 0.169, "2": 0.154, "3": 0.159, "4": 0.152, "5": 0.151, "6": 0.147}, "thermal_diffusivity_at_300_k_mm2_per_s": 0.112, "by_temperature_w_per_m_k": {"100 K": 0.14, "150 K": 0.149, "200 K": 0.153, "250 K": 0.154, "300 K": 0.155, "400 K": 0.156, "500 K": 0.157, "600 K": 0.157}}, "minimum_thermal_conductivity": {"method": "Cahill and Pohl's formula, for comparison, with the speeds of sound from Voigt's averages of VASP's r²SCAN+rVV10 elastic constants. For those a learned potential proposed how the ions follow a strain.", "known_error": "It reads high. For about 35 chalcogenides, the value at 300 K was a median 1.3 times the measured one, and 1.1 to 2.1 for eight in ten. Such cells' Young's moduli average about 14% under the measured ones, so the speeds are probably a little low.", "longitudinal_and_transverse_speeds_km_per_s": [2.51, 1.37], "at_300_k_w_per_m_k": 0.31, "at_high_temperature_w_per_m_k": 0.31}, "thermodynamics": {"method": "Our harmonic sums over the same r²SCAN+rVV10 modes of our DFT code, at constant volume.", "known_error": "They weren't checked against measurements. They leave out anharmonicity, expansion, the glass transition and the configurational entropy.", "heat_capacity_j_per_g_k": {"100 K": 0.209, "150 K": 0.248, "200 K": 0.266, "250 K": 0.276, "300 K": 0.281, "400 K": 0.287, "500 K": 0.29, "600 K": 0.292}, "vibrational_entropy_at_300_k_j_per_k_and_mole_of_atoms": 41.2, "zero_point_energy_mev_per_atom": 25.8}, "vibrations": {"method": "Our sums over the same harmonic r²SCAN+rVV10 modes and Allen–Feldman diffusivities of our DFT code, with the cells pooled. A participation ratio is 1 where all atoms share a mode's energy equally.", "known_error": "They weren't checked against measurements. In four cells of various glasses, VASP's wavenumbers agreed within about 5 cm⁻¹ (root mean square). So small a cell describes the lowest band poorly, and overstates a localised mode's participation ratio.", "columns": ["per cent of the modes", "their mean diffusivity in mm²/s", "per cent of the conductivity at 300 K", "their mean participation ratio at Γ", "per cent of the infrared intensity at Γ, by the Born charges of every cell"], "by_wavenumber_per_cm": {"0 to 20": [2.0, 0.484, 9.2, 0.28, 0.2], "20 to 40": [7.8, 0.314, 22.8, 0.45, 1.6], "40 to 60": [10.6, 0.216, 21.2, 0.45, 3.0], "60 to 80": [11.3, 0.164, 17.2, 0.45, 4.7], "80 to 100": [10.2, 0.119, 11.1, 0.44, 5.8], "100 to 120": [7.9, 0.087, 6.3, 0.37, 5.0], "120 to 140": [4.6, 0.049, 2.0, 0.23, 4.2], "140 to 160": [4.3, 0.029, 1.1, 0.14, 7.1], "160 to 180": [5.3, 0.036, 1.7, 0.16, 10.0], "180 to 200": [8.1, 0.039, 2.7, 0.18, 14.6], "200 to 220": [7.4, 0.028, 1.8, 0.15, 9.6], "220 to 240": [5.9, 0.018, 0.9, 0.12, 8.5], "240 to 260": [5.8, 0.019, 0.9, 0.12, 9.4], "260 to 280": [5.1, 0.015, 0.6, 0.09, 9.0], "280 to 300": [3.0, 0.011, 0.3, 0.06, 6.0], "300 to 320": [0.7, 0.004, 0.0, 0.04, 1.3], "320 to 340": [0.1, 0.0, 0.0, 0.03, 0.0]}}, "dielectric_response": {"method": "Perturbation theory in r²SCAN+rVV10 by our DFT code, on one shifted k-point, with the ions' part from the harmonic modes at Γ. One soft mode can dominate that part in a cell, so these are medians over every cell.", "known_error": "These weren't checked against measurements, and defect levels in a quenched cell's gap can inflate them. In 99 chalcogenide cells the electronic constant was a median 6% above that of a method in VASP, and the static one 9%. In every cell, the program warned that the k-points may be too few for this response.", "electronic_dielectric_constant": 11.7, "static_dielectric_constant": 19.3, "mean_born_charges_e": {"As": -0.28, "Ge": 2.07, "Sb": 1.92, "Se": -1.88}}, "run_times": ["r²SCAN+rVV10 relaxation, perturbation theory with a field and Allen–Feldman sums in our DFT code, 6 runs (100 atoms): 948 to 1,068 s each on 16 vCPUs (AMD EPYC)."]}